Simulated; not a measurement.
{"formula": "Mg2ZnO3", "space_group": "P-3m1", "property": "Seebeck coefficient against doping and temperature", "of": {"carriers": "holes"}, "method": {"name": "Boltzmann equation at a constant relaxation time, on HSE06's bands with spin–orbit coupling, as our own script fitted them to its levels and r²SCAN's", "program": "The DFT code and BoltzTraP2 26.3.1"}, "notes": ["BoltzTraP2 interpolated the bands from 203 k-points that symmetry leaves distinct, and misses further points near the edges by about 1 meV.", "Each mass is that of one parabolic band with as many holes and the same conductivity or Seebeck coefficient.", "The values without an axis are for grains of all orientations side by side.", "While one sign of carrier conducts, the coefficient depends on how the relaxation time changes with energy, and not on its length. The second set of values has scattering in proportion to the density of states, which in doped crystals missed measurements by more, nearly always falling short, and sometimes had the wrong sign.", "Doping only moves the Fermi level in the static crystal's bands, which is crude at 10²¹ per cm³. Phonon drag and polarons are left out, and whether the crystal can be so doped or so heated isn't calculated.", "The remaining notes are on the crystal's structure and ground state.", "The gap in r²SCAN is typically 20 to 30% too narrow, by our tests."], "caution": "Some of these results are doubtful; see the notes after them.", "structure": {"cell": {"a": 2.991, "c": 7.307}, "sites": [["Mg", "2d", "1/3", "2/3", 0.3341], ["Zn", "1a", 0, 0, 0], ["O", "1b", 0, 0, 0.5], ["O", "2d", "1/3", "2/3", 0.8283]], "relaxed_in": "r²SCAN", "starting_structure": "a calculated one from the Materials Project"}, "values": {"net_doping_per_cm3": [1e+18, 1e+19, 1e+20, 1e+21], "seebeck_coefficient_microvolt_per_K": {"300 K": [678, 480, 285, 122], "600 K": [799, 601, 405, 225], "900 K": [874, 676, 479, 288]}, "seebeck_coefficient_with_scattering_by_density_of_states_microvolt_per_K": {"300 K": [613, 415, 224, 63], "600 K": [709, 511, 315, 134], "900 K": [778, 580, 383, 197]}, "seebeck_coefficient_by_axis_microvolt_per_K": {"a": {"300 K": [681, 483, 288, 122], "600 K": [789, 591, 394, 211], "900 K": [858, 660, 463, 272]}, "c": {"300 K": [663, 465, 270, 121], "600 K": [836, 639, 444, 275], "900 K": [921, 722, 525, 333]}}, "conductivity_over_relaxation_time_1e18_per_ohm_m_s": {"300 K": [0.011, 0.11, 1.1, 11], "600 K": [0.01, 0.1, 1.0, 10], "900 K": [0.0097, 0.097, 0.97, 9.6]}, "conductivity_over_relaxation_time_by_axis_1e18_per_ohm_m_s": {"a": {"300 K": [0.014, 0.14, 1.4, 14], "600 K": [0.012, 0.12, 1.2, 12], "900 K": [0.011, 0.11, 1.1, 10]}, "c": {"300 K": [0.0067, 0.067, 0.66, 5.4], "600 K": [0.0065, 0.065, 0.65, 6.6], "900 K": [0.0075, 0.075, 0.75, 7.8]}}, "fermi_level_below_the_valence_band_top_eV": {"300 K": [-0.13, -0.07, -0.01, 0.08], "600 K": [-0.33, -0.21, -0.09, 0.04], "900 K": [-0.56, -0.39, -0.21, -0.02]}, "conductivity_mass_in_electron_masses": {"300 K": [2.5, 2.5, 2.5, 2.6], "600 K": [2.7, 2.7, 2.7, 2.8], "900 K": [2.9, 2.9, 2.9, 2.9]}, "seebeck_mass_in_electron_masses": {"300 K": [4.2, 4.2, 4.2, 4.6], "600 K": [5.3, 5.3, 5.4, 5.9], "900 K": [6.4, 6.4, 6.4, 6.7]}, "highest_power_factor_over_relaxation_time_1e10_W_per_m_K2_s": {"300 K": 16, "600 K": 51, "900 K": 80}, "doping_at_that_power_factor_per_cm3": {"300 K": 1e+21, "600 K": 1e+21, "900 K": 1e+21}, "seebeck_coefficient_at_that_power_factor_microvolt_per_K": {"300 K": 122, "600 K": 225, "900 K": 288}, "gap_of_these_bands_eV": 4.96}, "ground_state": {"method": "r²SCAN", "program": "dft", "energy_above_hull_meV_per_atom": 34, "magnetic_order": "none"}, "notes_on_the_results": {"notes": ["The bands are r²SCAN's, corrected by a fit to HSE06's own levels at 65 k-points. Near the edges the fit misses a point that is left out of it by about 2 meV, on average.", "The bands have a gap of 4.96 eV, against a gap of 3.89 eV in r²SCAN with spin–orbit coupling.", "Within 0.3 eV of their top, the valence bands have maxima at A (one valley, shared by 2 bands). Valleys with a barrier of under 15 meV between them count as one.", "The highest power factor is sought among the dopings of 10¹⁷ to 10²¹ per cm³ that give the coefficient the carriers' own sign, and leave the Fermi level within 0.5 eV of the gap. At 300, 600 and 900 K it is still rising at one of those limits.", "The remaining notes are on the crystal's structure and ground state.", "Learned potentials relaxed some other structures of this formula and put them higher, and DFT didn't calculate them, so one may still be lower."], "on_the_method": {"known_error": "In our only tests with gaps over 1 eV in r²SCAN, on three oxides and TiCoSb, whose gaps reach 2.2 eV, it fell short of all 14 measured coefficients, typically by a third."}}, "run_times": {"this_property": ["r²SCAN+SOC single point with band energies, 4 runs (6 atoms, 243 k-points): from 7 s (bands at 4 k-points) to 16 s (bands at 78 k-points) on 4 vCPUs (AMD EPYC), summing to 44 s.", "r²SCAN+SOC single point with band energies (6 atoms, 243 k-points, bands at 125 k-points): 8 s on 16 vCPUs (AMD EPYC).", "Gaussian-process model of a hybrid's correction to the bands, 3 runs: 1 to 2 s each on 4 vCPUs (AMD EPYC), summing to 4 s.", "HSE06+SOC single point with band energies, 2 runs (6 atoms, 147 k-points, light settings): 39 s (bands at 20 k-points) and 57 s (bands at 25 k-points) on 16 vCPUs (AMD EPYC).", "BoltzTraP2, band interpolation and Boltzmann transport (6 atoms, 8 bands, 203 irreducible k-points): 12 s on 4 vCPUs (AMD EPYC).", "BoltzTraP2, band interpolation and search for valleys (6 atoms, 8 bands, 203 irreducible k-points): 6 s on 4 vCPUs (AMD EPYC).", "Together these used 32 vCPU-minutes."]}}